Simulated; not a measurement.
{"formula": "SrGaF5", "space_group": "C2/c", "property": "lattice thermal conductivity", "of": {"temperature_K": 600}, "method": {"name": "the phonons' Boltzmann equation with three-phonon, four-phonon and isotope scattering, and wave-like tunnelling between branches, on forces from r²SCAN", "program": "The DFT code, phono3py 4.13 and FourPhonon 1.3, with our own scripts for the force constants", "known_error": "In our tests near 300 K, some in PBEsol, crystals that were too anharmonic for this method or had imaginary modes came out at 0.3 to 4 times the measured value."}, "notes": ["The crystal is taken as perfectly ordered, and any mixing of its elements on one kind of site, as in a solid solution, would usually lower the conductivity, and greatly if their masses differ widely.", "An element's sites are numbered in the order in which the structure lists them.", "Wavevectors q are in the reciprocal axes of the conventional cell.", "The remaining notes are on the crystal's structure and ground state.", "The gap of a halide in r²SCAN is typically 25 to 35% too narrow, by our tests."], "caution": "Some of these results are doubtful; see the notes after them.", "structure": {"cell": {"a": 9.259, "b": 6.655, "c": 7.779, "beta": 114.99}, "sites": [["Sr", "4e", 0, 0.4532, 0.25], ["Ga", "4a", 0, 0, 0], ["F", "4e", 0, 0.0619, 0.25], ["F", "8f", 0.0122, 0.2818, 0.9731], ["F", "8f", 0.2177, 0.0185, 0.6116]], "relaxed_in": "r²SCAN", "starting_structure": "a calculated one from the Open Quantum Materials Database"}, "values": {"conductivity_W_per_m_K": null}, "ground_state": {"method": "r²SCAN", "program": "dft", "energy_above_hull_meV_per_atom": 34, "magnetic_order": "none"}, "notes_on_the_results": {"notes": ["The conductivity isn't settled, since at 600 K the calculated widths of its phonons are on average 25.2% of their frequencies, counting none as over 100%, and we trust this perturbation theory only up to 8%. Without four-phonon scattering, whose calculated rates are unsure once they are so high, the mean width would be 9.3%. The fitted force constants give no imaginary phonon.", "The solution itself came to 0.99 W/(m K), as a mean over directions. That and the figures below may be far off, and count as no values. In our tests, crystals that were too anharmonic mostly came out at 0.4 to 0.9 times their measured conductivities, but CuI at 4 times. The force constants were fitted to the forces in 100 randomly displaced supercells, with Born charges found by perturbation theory with r²SCAN.", "By direction, the solution came to 1.08 W/(m K) along a, 0.77 along b and 1.11 along c.", "The heat capacity is 2.56 MJ/(m³ K). In displacements as large as classical thermal motion's, the cubic forces are 28% of the harmonic ones. The strongest bonds set that figure, which says little of a loosely held atom. Over all the modes, most of which carry little heat, the phonons' widths are on average 25.2% of their frequencies, and would be 9.3% without four-phonon scattering. Four-phonon collisions make 40% of the scattering of those that carry the heat.", "Half of the heat is carried by phonons below 106 cm⁻¹, and nine tenths below 319, in a spectrum that reaches 660. Half is carried by free paths of over 0.51 nm, in modes that hold 6.5% of the heat capacity. Half is carried by phonons that are faster than 2.3 km/s, and half by those that live longer than 0.25 ps. These medians follow whichever modes still carry the heat, so more scattering can raise them.", "By frequency, in steps of 50 cm⁻¹ from zero, the shares of the heat are 28, 19, 17, 9, 7, 7, 5, 1 and 2%, with 4% above 450. By branch, counted from the lowest at each wavevector, the first 6 carry 23, 4, 4, 4, 5 and 6%, and the other 36 together 55%.", "These are the 8 modes with the largest shares of the heat on this mesh of 630 wavevectors, each with its number of equivalent wavevectors, its frequency, speed and lifetime, and their joint share: branch 1 at q = (0, 1/9, 1/7), ×4, 23 cm⁻¹, 4.9 km/s, 3.2 ps, 3.6%; branch 1 at q = (0, 2/9, 1/7), ×4, 28 cm⁻¹, 5.3 km/s, 3.1 ps, 3.2%; branch 1 at q = (1/5, 1/9, 0), ×4, 21 cm⁻¹, 3.1 km/s, 4.2 ps, 2.0%; branch 1 at q = (0, 1/9, 0), ×2, 9 cm⁻¹, 1.7 km/s, 30 ps, 1.9%; branch 1 at q = (0, 0, 1/7), ×2, 21 cm⁻¹, 3.3 km/s, 5.6 ps, 1.7%; branch 1 at q = (1/5, 1/9, −2/7), ×4, 24 cm⁻¹, 5.2 km/s, 1.3 ps, 1.4%; branch 1 at q = (1/5, 1/9, −1/7), ×4, 25 cm⁻¹, 2.7 km/s, 3.3 ps, 1.2%; branch 1 at q = (1/5, 1/9, 1/7), ×4, 28 cm⁻¹, 2.5 km/s, 3.5 ps, 0.9%. The modes nearest Γ also stand for the longer waves that the mesh misses, so their shares, and those of the lowest frequencies, depend on the mesh. The four-phonon rates are sampled at random, so the lifetime and share of a mode that is scattered mostly that way can be far off.", "It would be 75% higher without four-phonon scattering, the same with one isotope of each element, and the same by relaxation times. Tunnelling between modes gives 60% of it, or 0.60 W/(m K), which is left out of the shares of the heat above. Our own correction for the longest sound waves, which phono3py's mesh samples poorly, gives 2% of the conductivity. In grains of 100 nm, whose walls scatter every phonon, it is 0.97 W/(m K), or 98% as much. That includes 0.60 W/(m K) of tunnelling, which was calculated again with the walls' scattering added to the modes' widths. Of the heat in those grains, tunnelling aside, half is carried below 109 cm⁻¹ and nine tenths below 322, and the lowest three branches carry 28%. With tunnelling, the conductivity within such a grain is 1.06 W/(m K) along a, 0.76 along b and 1.10 along c. Tunnelling isn't calculated again for the mean values without four-phonon scattering and with one isotope of each element, but is held at 0.60 W/(m K).", "By the fitted force constants, the lowest optical mode at Γ is 28 cm⁻¹, with 100% of its kinetic energy on F (52% on F3 and 47% on F2); and the lowest mode of the waves that double the cell, at the zone-boundary point q = (1, 0, 0), is 24 cm⁻¹, moving the atoms mostly along c, with 38% of its kinetic energy on Sr, 33% on F (15% on F2 and 11% on F3) and 29% on Ga. Under 40 cm⁻¹ the fit can be off by tens of cm⁻¹, and can hide a weak instability. A mode can be low because its atoms are heavy, so these shares needn't show which atom is held most loosely.", "At 600 K its phonons are strongly damped. Heat then also shifts their frequencies, which is left out, and can change the value by a third or more.", "A separate calculation of its harmonic spectrum, by frozen waves, found no imaginary mode at its own wavevectors.", "The remaining notes are on the crystal's structure and ground state.", "The crystal lies 34 meV per atom above another structure of this formula, one built by analogy with a form of SrAlF₅, in space group P2_1/c."]}, "run_times": {"this_property": ["Drawing of randomly displaced supercells: 2 s on 4 vCPUs (AMD EPYC).", "r²SCAN single point, 22 runs: from 9 s (42 atoms, 4 k-points) to 22 s (42 atoms, 2×2×2 k-mesh) on 4 vCPUs (AMD EPYC), summing to 6.1 min.", "r²SCAN single point, 82 runs: from 6 s (70 atoms, 4 k-points) to 27 s (70 atoms, 6 k-points) on 16 vCPUs, summing to 14 min.", "r²SCAN DFPT permittivity and Born charges with their ground state (14 atoms, 48 k-points, further k-points of its own for the field's response): 11 s on 16 vCPUs (AMD EPYC).", "phono3py and FourPhonon, phonon Boltzmann transport with three-phonon scattering and randomly sampled four-phonon processes, after a fit of force constants to given forces (14 atoms, 630 three-phonon q-points): 5.4 min on 16 vCPUs (AMD EPYC).", "Together these used 5.6 vCPU-hours."]}}